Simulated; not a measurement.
{"formula": "Ru2NbGe", "space_group": "I4/mmm", "property": "orbital make-up of the electronic states", "method": {"name": "r²SCAN, with Löwdin's projections of the states", "program": "our DFT code", "known_error": "In our tests on 61 crystals, our DFT code and VASP agreed within 0.05 eV on a centre and 1 point on a share nine times in ten, but another choice of orbitals often changes a share by 10 to 60% of itself, and typically moves a centre by 0.1 eV, or by 0.3 for an early metal's d and 0.7 for a metal's p."}, "notes": ["Our DFT code projects the states on free atoms' orbitals, made orthogonal by Löwdin's method, and our own script averages over energy, so counts and shares are approximate.", "A shell's centre is the mean energy of the middle 80% of its filled states, over all its element's atoms, and its marks are the means around their 10% and 90% points. Its count includes its share of the bonds, so a formally empty shell has one too.", "Energies are from the Fermi level, and states are counted down to −12 eV, or −17 for Nb 4d, Ge 4s and Ge 4p. A shell may have gaps between its marks, so its centre is a mean and needn't be a level. Weight in a distant band can pull a mark far out, and the centre too.", "Densities of states are of both spins, and are converged to about 5%, except beside narrow peaks and in dips. Those at the Fermi level are averaged over about 0.1 eV, so beside a steep edge they take in its tail.", "The rest of the states lies in shells that aren't named, such as most elements' outer s, or in no orbital, as between the atoms. Most metals' empty p shells aren't projected on, so their neighbours' counts and shares take in part of that weight."], "structure": {"cell": {"a": 4.153, "c": 6.812}, "sites": [["Ru", "4d", 0, 0.5, 0.25], ["Nb", "2a", 0, 0, 0], ["Ge", "2b", 0, 0, 0.5]], "relaxed_in": "r²SCAN", "starting_structure": "a calculated one from the Open Quantum Materials Database"}, "values": {"filled_shells": {"Ru 4d": {"electrons_per_atom": 7.4, "centre_eV": -2.92, "lower_mark_eV": -5.3, "upper_mark_eV": -1.0}, "Nb 4d": {"electrons_per_atom": 4.0, "centre_eV": -3.65, "lower_mark_eV": -6.3, "upper_mark_eV": -1.7}, "Ge 4s": {"electrons_per_atom": 1.3, "centre_eV": -10.17, "lower_mark_eV": -11.0, "upper_mark_eV": -4.6}, "Ge 4p": {"electrons_per_atom": 2.8, "centre_eV": -4.75, "lower_mark_eV": -6.4, "upper_mark_eV": -2.0}}, "states_at_the_fermi_level_per_eV_per_atom": 0.41, "mean_states_per_eV_per_atom_in_ranges_from_the_fermi_level": {"−1.5 to 0 eV": 0.62, "−0.3 to 0 eV": 0.46, "0 to 0.3 eV": 0.41, "0 to 1.5 eV": 0.78}, "shares_at_the_fermi_level_percent": {"Ru 4d": 57, "Nb 4d": 27, "Ge 4p": 9, "Ge 4s": 2, "the rest": 6}, "states_at_the_fermi_level_per_eV_per_atom_of_its_element": {"Ru 4d": 0.46, "Nb 4d": 0.44, "Ge 4s": 0.026, "Ge 4p": 0.14}}, "ground_state": {"method": "r²SCAN", "program": "our DFT code", "energy_above_hull_meV_per_atom": 40, "magnetic_order": "none"}, "notes_on_the_results": {"notes": ["Within 1.5 eV of the Fermi level the density of states, per eV and atom and averaged over about 0.1 eV, is highest (1.37) at the upper end of that range. Within 1.5 eV of the Fermi level it is lowest (0.28) at −0.75 eV."]}, "run_times": {"this_property": ["Our DFT code, r²SCAN single point with density of states (4 atoms, 10×10×10 k-mesh, 19×19×19 k-mesh for the density of states): 24 s on 4 vCPUs (AMD EPYC)."]}}